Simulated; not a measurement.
{"property": "hyperfine couplings of a paramagnetic defect, as ESR and ENDOR would see them", "host": "α-Al₂O₃", "formula": "Al2O3", "defect": "Zn on a site of Al", "symbol": "Zn_Al", "charge": 1, "spin_S": "1", "method": "Every coupling is calculated by DFT, and not measured, in the plane-wave PAW program VASP 6.6.1 (a patched build), with the tensors as in Szász, Hornos, Marsman and Gali (Phys. Rev. B 88, 075202). Each is under its method's name: the screened hybrid HSE06; DD-PBE0, an unscreened hybrid with a share of 1/ε∞ = 0.322 of exact exchange (with ε∞ from r²SCAN in our DFT code); the meta-GGA r²SCAN; or the GGA PBEsol. With less exact exchange a trapped carrier tends to spread further. The cell has 190 sites, on r²SCAN's lattice from our DFT code, with the Γ point alone, a cutoff of 400 eV and the PAW files Al_GW, O and Zn_GW. The starting structure and the spin came from an earlier search over sites, shapes and spins, in r²SCAN and HSE06 in our DFT code. HSE06 relaxed it at that spin, aiming at forces under 0.05 eV/Å. Each method was then made self-consistent at that one structure and spin, from HSE06's orbitals. The contact term includes VASP's perturbative term for the core's polarisation at O, which VASP finds with a GGA's potential in every method. It leaves out the frozen core's polarisation at Al and Zn. The calculation is scalar-relativistic, with no spin–orbit coupling, and so has no g shift and no orbital term. It has no vibrations either. Nuclear spins, moments and abundances are from EasySpin's table, after Stone (IAEA INDC(NDS)-0658 and 0650). For Zn the quadrupole moment is from Stone's later table (INDC(NDS)-0833).", "lab_check": "For nuclei other than transition-metal guests' own, the method passed its check against 73 measured couplings of 45 centres: HSE06's median error in a coupling's size was 7%, with 65 within 30%. DD-PBE0's was 7%, r²SCAN's 10% and PBEsol's 19%. HSE06's median error in 16 measured quadrupole couplings' sizes was 8%, and 58 of 71 centres had the point group of their source's model. Signs weren't checked, and many of the measured values were read from abstracts or from others' tables. Another 8 measured centres have no finished calculation.", "known_error": "In tests in HSE06 on a few centres, the largest coupling of the atom with the most spin changed by up to 7% in a cell twice as large (5 centres, in SiC, AlN, Si₃N₄ and HfO₂), by up to 3% with a higher cutoff and finer grids (9 centres), and by under 1% when relaxed further (10). In the first two of those tests, weaker couplings changed by up to 11% and 6%. All of those were at the Γ point. For five more centres in smaller cells of InGaZnO₄, In₂O₃ and ZnO, three of them at a mean-value point, the higher cutoff and finer grids changed none by over 4%. In narrower gaps the spin reaches further, and the errors are larger: for Se⁺ in Si, in PBEsol, 512 sites on a mesh changed the nearest Si's coupling by about 20%, and a weaker one by over a factor of two. Each PAW file was tested on a few small radicals or free ions, against all-electron X2C in PySCF in the same functional, with the coupling's operator by our own code. Each isotope below has VASP's error in a for the worst test with s-like spin, and for the worst with pure p or d spin, whose a comes from polarisation alone, where there was such a test. Those errors are percentages of the all-electron HSE06 value, and a positive one lies on the side away from zero. With p or d spin, much of r²SCAN's and PBEsol's difference from HSE06 in a is this error in the core's treatment, so b and the atoms' spins compare the functionals more fairly. The field gradients weren't tested in that way. Quadrupole couplings of B, Zn, Ga, Ge and In may be somewhat off. Searching 61 defects again, with three times the random moves, found a lower state at 7 of their 183 stable charges (4%).", "definitions": "Couplings are for H = S·A·I, with the state's whole spin S, and include the sign of the isotope's magnetic moment. The isotropic part a is the contact term. The axial part b is half of the dipolar principal value of largest size, so an axial tensor has a + 2b along its axis and a − b across it. At g = 2, 28.0 MHz splits a line by 1 mT. Vzz is the electric field gradient's principal value of largest size, and η is |Vxx − Vyy|/|Vzz|. In the methods other than HSE06, b and Vzz are from the principal values whose axes lie nearest to HSE06's. An atom's spin is the net spin, in electrons, of all the space that is nearer to it than to any other atom, so a vacancy's is shared among its neighbours. The parts by angular momentum are those within its PAW sphere, which misses much of a diffuse orbital and can take in some of a neighbour's. Places are in Å from the defect's middle. They and the axes are in the Cartesian frame of the primitive cell below. A small v is a vacancy.", "notes": ["The a of Zn is rough here, as it leaves out the core's polarisation. VASP's term for that is 14% of it in r²SCAN and 24% of it in PBEsol.", "The quadrupole coupling of Al may be somewhat too small, through its PAW file."], "structure_in_HSE06": {"in_words": "One Zn lies on a 6-fold site of Al, with 6 O at 1.93 to 2.08 Å.", "atoms_as_element_x_y_z_spin": ["Zn 0.00 0.00 0.00 0.17", "O 0.97 1.46 -0.80 0.15", "O 0.78 -1.57 -0.80 0.15", "O -1.75 0.11 -0.80 0.15", "O -0.71 -1.31 1.45 0.36", "O -0.78 1.27 1.45 0.36", "O 1.49 0.04 1.45 0.36"]}, "spin_on_all_atoms_by_element": {"HSE06": {"Al": -0.03, "O": 1.86, "Zn": 0.17}, "DD-PBE0": {"Al": -0.04, "O": 1.88, "Zn": 0.16}, "r²SCAN": {"Al": -0.03, "O": 1.82, "Zn": 0.2}, "PBEsol": {"Al": -0.01, "O": 1.8, "Zn": 0.21}}, "isotopes": {"⁶⁷Zn": {"I": "5/2", "γ/2π_MHz/T": 2.669, "Q_barn": 0.122, "natural_abundance_percent": 4.1, "tests_on_radicals": {"with s-like spin": {"all_electron_a_in_HSE06_MHz": 577, "VASP's_error_percent": {"HSE06": -2, "r²SCAN": -1, "PBEsol": 0}}, "VASP's_error_in_b_in_HSE06_percent": 3}}, "¹⁷O": {"I": "5/2", "γ/2π_MHz/T": -5.774, "Q_barn": -0.0256, "natural_abundance_percent": 0.038, "tests_on_radicals": {"with s-like spin": {"all_electron_a_in_HSE06_MHz": -275, "VASP's_error_percent": {"HSE06": 3, "r²SCAN": 15, "PBEsol": 6}}, "with pure p spin": {"all_electron_a_in_HSE06_MHz": -58.8, "VASP's_error_percent": {"HSE06": 5, "r²SCAN": 69, "PBEsol": 19}}, "VASP's_error_in_b_in_HSE06_percent": 2}}, "²⁷Al": {"I": "5/2", "γ/2π_MHz/T": 11.103, "Q_barn": 0.1466, "natural_abundance_percent": 100.0, "tests_on_radicals": {"with s-like spin": {"all_electron_a_in_HSE06_MHz": 640, "VASP's_error_percent": {"HSE06": -1, "r²SCAN": -5, "PBEsol": 0}}, "with pure p spin": {"all_electron_a_in_HSE06_MHz": -118, "VASP's_error_percent": {"HSE06": 4, "r²SCAN": 11, "PBEsol": -4}}, "VASP's_error_in_b_in_HSE06_percent": 0}}}, "about_the_shells": "No symmetry was imposed on the runs. The approximate point group has those of the crystal's operations that keep the nearby atoms within 0.07 Å (0.2 Å in a flexible network, if its bonds match), and the main spins and their couplings within 15%, in HSE06 or on a mesh if one was run. Spins and tensors are averaged over it, since the supercell and its k-point often have less symmetry than the defect. Where they split like nuclei by more than that, the group found is too low. A shell is the nuclei of one element that lie about as far from the defect's middle and whose principal values match within about 5% of the largest, by symmetry or by chance. Its values are their mean, and its place, neighbours and axis are those of one of them. Only the defect's own atoms, those with the most spin and the most strongly coupled are given, and none that lies nearly as close to the defect's image in the next cell. The values are for one frozen structure, whose spin can be gathered on fewer atoms than ESR finds. A real centre that hops or tunnels between like distortions shows their average, and one on another of the host's sites may differ.", "approximate_point_group": "C3", "shells": [{"nucleus": "⁶⁷Zn", "count": 1, "role": "the defect's own", "place_Å": "0.00 0.00 0.00", "from_the_nearest_atom_with_the_most_spin_Å": 2.08, "neighbours": "6 O at 1.93 to 2.08 Å", "spin_on_each_atom": {"HSE06": 0.17, "DD-PBE0": 0.157, "r²SCAN": 0.204, "PBEsol": 0.209}, "spin_in_its_sphere_in_HSE06": {"s": -0.032, "p": -0.039, "d": 0.242}, "isotropic_a_MHz": {"HSE06": -66.7, "DD-PBE0": -74.7, "r²SCAN": -48.9, "PBEsol": -27.6}, "axial_b_MHz": {"HSE06": -0.41, "DD-PBE0": -0.39, "r²SCAN": -0.44, "PBEsol": -0.41}, "principal_values_in_HSE06_MHz": [-67.5, -66.2, -66.2], "axis_of_b_in_HSE06": "0.00 0.00 1.00", "quadrupole_coupling_eQVzz/h_MHz": {"HSE06": 7.19, "DD-PBE0": 7.87, "r²SCAN": 6.27, "PBEsol": 5.94}, "η_in_HSE06": 0.0}, {"nucleus": "¹⁷O", "count": 3, "role": "the one with the most spin in HSE06", "place_Å": "-0.78 1.27 1.45", "neighbours": "3 Al at 1.90 to 1.99 Å and 1 Zn at 2.08 Å", "spin_on_each_atom": {"HSE06": 0.355, "DD-PBE0": 0.393, "r²SCAN": 0.29, "PBEsol": 0.262}, "spin_in_its_sphere_in_HSE06": {"s": 0.007, "p": 0.309}, "isotropic_a_MHz": {"HSE06": -15.8, "DD-PBE0": -18.6, "r²SCAN": -21.0, "PBEsol": -8.7}, "core's_part_of_a_in_HSE06_MHz": 24.9, "axial_b_MHz": {"HSE06": -29.3, "DD-PBE0": -32.6, "r²SCAN": -23.6, "PBEsol": -20.5}, "principal_values_in_HSE06_MHz": [-74.4, 13.9, 13.1], "axis_of_b_in_HSE06": "-0.54 0.42 0.72", "quadrupole_coupling_eQVzz/h_MHz": {"HSE06": -6.49, "DD-PBE0": -7.37, "r²SCAN": -4.96, "PBEsol": -4.3}, "η_in_HSE06": 0.42}, {"nucleus": "¹⁷O", "count": 3, "place_Å": "0.97 1.46 -0.80", "from_the_nearest_atom_with_the_most_spin_Å": 2.71, "neighbours": "3 Al at 1.85 to 1.96 Å and 1 Zn at 1.93 Å", "spin_on_each_atom": {"HSE06": 0.152, "DD-PBE0": 0.138, "r²SCAN": 0.159, "PBEsol": 0.151}, "spin_in_its_sphere_in_HSE06": {"s": 0.004, "p": 0.136}, "isotropic_a_MHz": {"HSE06": -9.58, "DD-PBE0": -10.1, "r²SCAN": -13.2, "PBEsol": -6.65}, "core's_part_of_a_in_HSE06_MHz": 11.0, "axial_b_MHz": {"HSE06": -13.3, "DD-PBE0": -12.3, "r²SCAN": -13.7, "PBEsol": -12.5}, "principal_values_in_HSE06_MHz": [-36.3, 3.85, 3.67], "axis_of_b_in_HSE06": "0.58 0.79 -0.22", "quadrupole_coupling_eQVzz/h_MHz": {"HSE06": -4.29, "DD-PBE0": -4.09, "r²SCAN": -4.21, "PBEsol": -4.01}, "η_in_HSE06": 0.73}, {"nucleus": "¹⁷O", "count": 3, "place_Å": "-1.64 -2.63 3.52", "from_the_nearest_atom_with_the_most_spin_Å": 2.63, "neighbours": "4 Al at 1.87 to 1.99 Å", "spin_on_each_atom": {"HSE06": 0.054, "DD-PBE0": 0.05, "r²SCAN": 0.061, "PBEsol": 0.063}, "spin_in_its_sphere_in_HSE06": {"s": 0.001, "p": 0.048}, "isotropic_a_MHz": {"HSE06": -3.22, "DD-PBE0": -3.51, "r²SCAN": -4.49, "PBEsol": -2.05}, "core's_part_of_a_in_HSE06_MHz": 3.95, "axial_b_MHz": {"HSE06": -4.78, "DD-PBE0": -4.55, "r²SCAN": -5.18, "PBEsol": -5.03}, "principal_values_in_HSE06_MHz": [-12.8, 1.59, 1.53], "axis_of_b_in_HSE06": "-0.42 -0.43 0.80", "quadrupole_coupling_eQVzz/h_MHz": {"HSE06": 1.5, "DD-PBE0": 1.53, "r²SCAN": 1.34, "PBEsol": 1.33}, "η_in_HSE06": 0.82}, {"nucleus": "²⁷Al", "count": 1, "place_Å": "0.00 0.00 2.76", "from_the_nearest_atom_with_the_most_spin_Å": 1.99, "neighbours": "6 O at 1.84 to 1.99 Å", "spin_on_each_atom": {"HSE06": -0.008, "DD-PBE0": -0.01, "r²SCAN": -0.006, "PBEsol": -0.004}, "spin_in_its_sphere_in_HSE06": {"s": -0.002, "p": -0.004, "d": -0.002}, "isotropic_a_MHz": {"HSE06": -7.98, "DD-PBE0": -8.75, "r²SCAN": -7.12, "PBEsol": -6.53}, "axial_b_MHz": {"HSE06": 0.18, "DD-PBE0": 0.17, "r²SCAN": 0.18, "PBEsol": 0.18}, "principal_values_in_HSE06_MHz": [-8.16, -8.16, -7.62], "axis_of_b_in_HSE06": "0.00 0.00 1.00", "quadrupole_coupling_eQVzz/h_MHz": {"HSE06": 4.22, "DD-PBE0": 4.38, "r²SCAN": 3.81, "PBEsol": 3.77}, "η_in_HSE06": 0.0}, {"nucleus": "²⁷Al", "count": 3, "place_Å": "-2.43 1.38 0.51", "from_the_nearest_atom_with_the_most_spin_Å": 1.9, "neighbours": "6 O at 1.84 to 1.96 Å", "spin_on_each_atom": {"HSE06": -0.004, "DD-PBE0": -0.004, "r²SCAN": -0.004, "PBEsol": -0.002}, "spin_in_its_sphere_in_HSE06": {"s": -0.002, "p": -0.002, "d": -0.001}, "isotropic_a_MHz": {"HSE06": -7.07, "DD-PBE0": -7.43, "r²SCAN": -6.48, "PBEsol": -5.53}, "axial_b_MHz": {"HSE06": 0.3, "DD-PBE0": 0.34, "r²SCAN": 0.24, "PBEsol": 0.23}, "principal_values_in_HSE06_MHz": [-7.62, -7.14, -6.47], "axis_of_b_in_HSE06": "0.91 -0.30 0.28", "quadrupole_coupling_eQVzz/h_MHz": {"HSE06": -2.52, "DD-PBE0": -2.69, "r²SCAN": -2.2, "PBEsol": -2.13}, "η_in_HSE06": 0.94}, {"nucleus": "²⁷Al", "count": 3, "place_Å": "0.03 2.79 2.24", "from_the_nearest_atom_with_the_most_spin_Å": 1.9, "neighbours": "6 O at 1.84 to 1.98 Å", "spin_on_each_atom": {"HSE06": -0.002, "DD-PBE0": -0.003, "r²SCAN": -0.002, "PBEsol": -0.001}, "spin_in_its_sphere_in_HSE06": {"s": -0.001, "p": -0.001}, "isotropic_a_MHz": {"HSE06": -6.7, "DD-PBE0": -7.28, "r²SCAN": -5.62, "PBEsol": -4.54}, "axial_b_MHz": {"HSE06": 0.63, "DD-PBE0": 0.68, "r²SCAN": 0.51, "PBEsol": 0.49}, "principal_values_in_HSE06_MHz": [-7.46, -7.21, -5.44], "axis_of_b_in_HSE06": "0.18 0.85 0.50", "quadrupole_coupling_eQVzz/h_MHz": {"HSE06": -2.3, "DD-PBE0": -2.47, "r²SCAN": -1.95, "PBEsol": -1.87}, "η_in_HSE06": 0.93}, {"nucleus": "¹⁷O", "count": 3, "place_Å": "-3.86 1.38 -0.80", "from_the_nearest_atom_with_the_most_spin_Å": 3.81, "neighbours": "4 Al at 1.86 to 1.99 Å", "spin_on_each_atom": {"HSE06": 0.02, "DD-PBE0": 0.015, "r²SCAN": 0.029, "PBEsol": 0.032}, "spin_in_its_sphere_in_HSE06": {"s": 0.001, "p": 0.018}, "isotropic_a_MHz": {"HSE06": -1.63, "DD-PBE0": -1.44, "r²SCAN": -2.68, "PBEsol": -1.63}, "core's_part_of_a_in_HSE06_MHz": 1.44, "axial_b_MHz": {"HSE06": -1.79, "DD-PBE0": -1.38, "r²SCAN": -2.49, "PBEsol": -2.59}, "principal_values_in_HSE06_MHz": [-5.2, 0.21, 0.1], "axis_of_b_in_HSE06": "0.82 -0.54 -0.18", "quadrupole_coupling_eQVzz/h_MHz": {"HSE06": 2.34, "DD-PBE0": 2.33, "r²SCAN": 2.26, "PBEsol": 2.24}, "η_in_HSE06": 0.47}], "zero_field_splitting": {"about": "It's for H = D(Sz² − S(S+1)/3) + E(Sx² − Sy²), and has only the electrons' magnetic dipole interaction, in one spin-polarised determinant. That leaves out spin–orbit coupling, which matters beside heavier atoms, or where two spins share one atom or a diatomic. It isn't corrected for spin contamination, which can change it by tens of per cent. A D or an E under about 150 MHz can be wholly the supercell's, and where E is near D/3, D's sign means little. Unless symmetry makes it zero, a small E beside a large D is rough, and is given only as a bound. It missed its check against 8 measured centres in diamond, SiC and h-BN: HSE06's median error in D's size was 42%, with 6 too large, and PBEsol's was 23%.", "D_MHz": {"HSE06": -279, "DD-PBE0": -300, "r²SCAN": -283, "PBEsol": -241}, "size_of_E_MHz": {"HSE06": 0, "DD-PBE0": 0, "r²SCAN": 0, "PBEsol": 0}}, "agreement_between_methods": {"about": "Each is against HSE06. The overlap is 1 − Σ|s − s′|/Σ(|s| + |s′|) over all atoms, and is 1 where their spins are the same. The counts and the mean are over the shells above that have a principal value of 5 MHz or more in HSE06, and the mean is of the changes' sizes, in the principal value whose axis lies nearest to that of HSE06's largest.", "DD-PBE0": {"overlap_of_the_atoms'_spins": 0.94, "shells_with_the_same_sign_of_a": "8 of 8", "same_strongest_shell": true, "mean_change_in_the_largest_principal_value_percent": 9}, "r²SCAN": {"overlap_of_the_atoms'_spins": 0.9, "shells_with_the_same_sign_of_a": "8 of 8", "same_strongest_shell": true, "mean_change_in_the_largest_principal_value_percent": 18}, "PBEsol": {"overlap_of_the_atoms'_spins": 0.86, "shells_with_the_same_sign_of_a": "8 of 8", "same_strongest_shell": true, "mean_change_in_the_largest_principal_value_percent": 26}}, "host_crystal": {"space_group": "R-3c", "primitive_cell_Å": ["-4.7596 0.0000 0.0000", "2.3798 -4.1219 0.0000", "-2.3798 1.3740 4.3321"], "supercell_matrix": [[-2, -3, -1], [0, 2, -1], [3, 0, -1]], "nearest_image_Å": 12.7}, "run_times": ["a rough start in PBEsol or PBEsol+U, an HSE06 relaxation, and the couplings in HSE06 and then in the three other methods, in VASP (190 atoms): 4,345 s on 16 vCPUs (AMD EPYC)."]}